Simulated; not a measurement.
{"formula": "LaRhN3", "space_group": "Cmmm", "property": "relaxed structure and formation energy", "method": {"name": "r²SCAN", "program": "dft", "known_error": "On compounds other than oxides and halides in our tests, it missed measured formation enthalpies by 0.06 eV per atom and volumes by 1.6% on average. Its competing phases and elements may have used any of our builds. Put on one zero, their energies agreed within 0.13 meV per atom in nine of ten, but about one magnetic run in fifty ended in another state."}, "notes": ["A learned potential took the relaxation's first steps, and DFT finished it. No distortion of lower symmetry was looked for, except any that an order of spins or orbitals brings, so the crystal may be unstable against one.", "The hull is built from a list of measured and predicted phases of these elements, in the same method. Most of those were relaxed by a learned potential and then loosely by DFT, which in a few left the potential's cell as it was.", "In our tests the cohesive energies of 22 transition metals missed by 0.4 eV per atom on average, and a compound carries its elements' errors in proportion.", "The states at the Fermi level are averaged over about 0.1 eV.", "A label such as N1 counts that element's sites, in the structure's order.", "The formation energy is relative to double hcp La, fcc Rh and N₂ molecules."], "structure": {"cell": {"a": 5.71, "b": 14.126, "c": 3.478}, "sites": [["La", "4i", 0, 0.1659, 0], ["Rh", "4j", 0, 0.3569, 0.5], ["N", "4f", 0.25, 0.25, 0.5], ["N", "8q", 0.2375, 0.4576, 0.5]], "relaxed_in": "r²SCAN", "before_relaxation": {"source": "a calculated one from the Alexandria database", "space_group": "Cmmm", "cell": {"a": 5.745, "b": 14.255, "c": 3.483}, "sites": [["La", "4i", 0, 0.1668, 0], ["Rh", "4j", 0, 0.3568, 0.5], ["N", "4f", 0.25, 0.25, 0.5], ["N", "8q", 0.2392, 0.4576, 0.5]]}}, "values": {"formation_energy_eV_per_atom": -0.615, "energy_above_hull_meV_per_atom": 51, "cohesive_energy_eV_per_atom": 5.36, "band_gap_eV": 0.0, "states_at_fermi_level_per_eV_per_atom": 0.19, "unenhanced_sommerfeld_coefficient_mJ_per_K2_per_mol_of_atoms": 0.44, "density_g_per_cm3": 6.72, "volume_Å3_per_atom": 14.03, "magnetic_order": "none", "dimensions_of_bonding": 3, "is_polar": false, "nearest_neighbours_Å": {"N–N": 1.2, "Rh–N": 1.97, "La–N": 2.54}, "neighbours": {"La": "8 N (4 at 2.54 and 4 at 2.88 Å), 6 Rh (2 at 3.21 and 4 at 3.36 Å) and 4 La (2 at 3.48 and 2 at 3.71 Å) [LaN₈ cube]", "Rh": "4 N (2 at 1.97 and 2 at 2.08 Å) and 6 La (2 at 3.21 and 4 at 3.36 Å) [RhN₄ square, angles 87 to 93°]", "N1": "2 Rh at 2.08 Å (180° apart) and 4 La at 2.54 Å", "N2": "1 N at 1.20 Å, 1 Rh at 1.97 Å (N–N–Rh 136°) and 2 La at 2.88 Å"}, "shortest_distances_of_other_pairs_Å": {"Rh–Rh": 3.48}, "lowest_mixture_of_other_formulas": [{"formula": "La2RhN3", "space_group": "Immm", "share_of_atoms": 0.6, "formation_energy_eV_per_atom": -1.102, "structure_is_by_analogy": true}, {"formula": "N2", "space_group": "Pa-3", "share_of_atoms": 0.3, "formation_energy_eV_per_atom": -0.016, "structure_is_from": "the Materials Project"}, {"formula": "Rh", "share_of_atoms": 0.1}], "energy_above_that_mixture_meV_per_atom": 51}, "notes_on_the_results": {"notes": ["Through its 8 N, La shares faces with 2 La, edges with 2 La and 6 Rh, and corners with 4 La. Through its 4 N, Rh shares edges with 6 La, and corners with 2 Rh (Rh–N–Rh 180°).", "Another structure of this formula, one built by analogy with a form of LaCoN₃, in space group C2/m, lies 57 meV per atom above the crystal.", "No lower state came from starting with parallel spins.", "Its electrons could fill whole bands, but these overlap the next by at least 0.90 eV."]}, "run_times": {"relaxation_and_ground_state": ["The learned potential PET-MAD, first guess at the structure, which DFT may not use (10 atoms): 17 s on 4 vCPUs (AMD EPYC).", "r²SCAN single point, 5 runs (10 atoms): from 5 s (240 k-points, light settings) to 12 s (60 k-points, spin-polarised) on 4 vCPUs (AMD EPYC), summing to 42 s.", "r²SCAN relaxation (10 atoms, 280 k-points, 6 steps): 9 s on 16 vCPUs (AMD EPYC).", "r²SCAN single point with band energies (10 atoms, 320 k-points, bands at 265 k-points): 10 s on 16 vCPUs (AMD EPYC).", "Together these used 9.0 vCPU-minutes."]}}